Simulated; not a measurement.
{"formula": "Fe6CoGe", "space_group": "R-3m", "property": "relaxed structure and formation energy", "method": {"name": "r²SCAN", "program": "dft", "known_error": "On magnetic metals in our tests, it missed measured formation enthalpies by 0.08 eV per atom and volumes by 2% on average. Its competing phases and elements may have used one too. Put on one zero, their energies agreed within 0.13 meV per atom in nine of ten, but about one magnetic run in fifty ended in another state."}, "notes": ["A learned potential took the relaxation's first steps, and DFT finished it. No distortion of lower symmetry was looked for, except any that an order of spins or orbitals brings, so the crystal may be unstable against one.", "The hull is built from a list of measured and predicted phases of these elements, in the same method. Most of those were relaxed by a learned potential and then loosely by DFT, which in a few left the potential's cell as it was.", "In our tests the cohesive energies of 22 transition metals missed by 0.4 eV per atom on average, and a compound carries its elements' errors in proportion.", "The states at the Fermi level are averaged over about 0.1 eV.", "A label such as Fe1 counts that element's sites, in the structure's order.", "The formation energy is relative to ferromagnetic bcc Fe, ferromagnetic fcc Co (lower in r²SCAN than its usual form) and diamond Ge.", "r²SCAN puts the magnetic metals Cr, Fe and Co too low in energy beside many of their compounds, so one that has been made can seem unstable, most of all where that element is among its competing phases. In our tests, the formation energies of CoSb, Co₂P, Zr₂Co, HfCo₂, FeGe, FeSi and Cr₃Si lay about 0.1 to 0.2 eV per atom above measured ones, but those of Pt's alloys with Cr or Fe (CrPt₃, FePt, FePt₃ and Fe₃Pt) lay about as far below.", "r²SCAN can give a metal moments that are too large, or that the real one lacks, and can choose the wrong order."], "values": {"formation_energy_eV_per_atom": -0.084, "energy_above_hull_meV_per_atom": 20, "cohesive_energy_eV_per_atom": 4.66, "band_gap_eV": 0.0, "states_at_fermi_level_per_eV_per_atom": 0.54, "unenhanced_sommerfeld_coefficient_mJ_per_K2_per_mol_of_atoms": 1.28, "density_g_per_cm3": 8.2, "volume_Å3_per_atom": 11.82, "magnetic_order": "ferromagnetic", "kind_of_order_is_decided_in_this_method": true, "net_moment_μB_per_formula_unit": 17.65, "dimensions_of_bonding": 3, "is_polar": false, "nearest_neighbours_Å": {"Fe–Co": 2.42, "Fe–Fe": 2.45, "Fe–Ge": 2.51}, "neighbours": {"Fe1": "1 Co at 2.42 Å, 7 Fe (3 at 2.45, 1 at 2.52 and 3 at 2.86 Å) and 3 Ge at 2.51 Å", "Fe2": "8 Fe (3 at 2.45, 1 at 2.48 and 4 at 2.52 Å), 3 Ge at 2.84 Å and 3 Co at 2.90 Å", "Fe3": "3 Co at 2.46 Å, 10 Fe at 2.48 to 2.86 Å and 1 Ge at 2.55 Å", "Co": "14 Fe (2 at 2.42, 6 at 2.46 and 6 at 2.90 Å)", "Ge": "14 Fe (6 at 2.51, 2 at 2.55 and 6 at 2.84 Å)"}, "lowest_mixture_of_other_formulas": [{"formula": "Fe3Ge", "space_group": "Pm-3m", "share_of_atoms": 0.458, "formation_energy_eV_per_atom": -0.075, "structure_is_from": "the Materials Project"}, {"formula": "Fe5Co2", "space_group": "R-3m", "share_of_atoms": 0.438, "formation_energy_eV_per_atom": -0.146, "structure_is_from": "Alexandria"}, {"formula": "Fe9Ge", "space_group": "C2/m", "share_of_atoms": 0.104, "formation_energy_eV_per_atom": -0.05, "structure_is_by_analogy": true}], "energy_above_that_mixture_meV_per_atom": 20}, "structure": {"cell": {"a": 4.051, "c": 19.955}, "sites": [["Fe", "6c", 0, 0, 0.1215], ["Fe", "6c", 0, 0, 0.2478], ["Fe", "6c", 0, 0, 0.3722], ["Co", "3a", 0, 0, 0], ["Ge", "3b", 0, 0, 0.5]], "relaxed_in": "r²SCAN", "before_relaxation": {"source": "a calculated one from the Alexandria database", "space_group": "R-3m", "cell": {"a": 4.042, "c": 19.951}, "sites": [["Fe", "6c", 0, 0, 0.1225], ["Fe", "6c", 0, 0, 0.2496], ["Fe", "6c", 0, 0, 0.3727], ["Co", "3a", 0, 0, 0], ["Ge", "3b", 0, 0, 0.5]]}}, "notes_on_the_results": {"notes": ["Another structure of this formula, one from OQMD in space group P4/mmm, lies 12 meV per atom above the crystal."]}, "run_times": {"relaxation_and_ground_state": ["The learned potential PET-OMat, first guess at the structure, which DFT may not use (8 atoms): 10 s on 4 vCPUs (AMD EPYC).", "r²SCAN single point, 19 runs: from 10 s (8 atoms, 108 k-points, spin-polarised) to 25 s (16 atoms, 196 k-points, spin-polarised, light settings) on 4 vCPUs, summing to 5.0 min.", "r²SCAN single point, 18 runs (spin-polarised): from 10 s (16 atoms, 196 k-points, light settings) to 35 s (32 atoms, 108 k-points, light settings) on 16 vCPUs (AMD EPYC), summing to 4.6 min.", "r²SCAN relaxation, 4 runs (spin-polarised): from 9 s (8 atoms, 864 k-points, 5 steps) to 44 s (16 atoms, 224 k-points, 9 steps) on 16 vCPUs, summing to 84 s.", "r²SCAN single point, 5 runs (spin-polarised, light settings): from 71 s (8 atoms, 392 k-points) to 4.3 min (16 atoms, 196 k-points) on 4 vCPUs (AMD EPYC), summing to 13 min.", "r²SCAN single point with band energies (8 atoms, 864 k-points, bands at 213 k-points, spin-polarised): 37 s on 4 vCPUs (AMD EPYC 9R45).", "Together these used 2.9 vCPU-hours."]}}